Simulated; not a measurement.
{"series": "Loss of Cl from MH2Cl as a radical, in the gas", "what_changes": "the central atom, M", "about": "These values are gathered from the members' own records, and the series may have further members that aren't given here. A pair of members is compared in the methods that have both. The methods disagree on it if two put it in opposite orders, each by more than any stated margin, and it's otherwise too close to tell if one is within that margin. Signs are counted likewise. A percentage is null where the mean size is within the margin. Agreement between methods doesn't show that they're right.", "quantities": [{"quantity": "the reaction's enthalpy at 298 K, in kJ/mol", "methods_and_checks": ["Single points, in Gaussian bases, on PBE0-D3(BJ) structures, with shared vibrational and spin–orbit terms. CCSD(T) is in a triple-zeta basis, with MP2's correction to quadruple zeta. A member may never have been made. The check that follows covers only the members that are marked as within it. On 36 measured main-group bond enthalpies (nearly all to H, halogens or alkyls, and none of them to Ga or In), ωB97M-V is off by a mean of 10 kJ/mol (3.1%), and passes the marks that were set beforehand."], "members": [{"member": "AlH2Cl", "ωB97M-V": 510.0, "PBE0-D3(BJ)": 489.5, "r²SCAN-D4": 494.3, "ωB97M(2)": 502.4, "CCSD(T)": 497.7}, {"member": "GaH2Cl", "ωB97M-V": 444.9, "PBE0-D3(BJ)": 440.7, "r²SCAN-D4": 443.1, "ωB97M(2)": 446.4, "CCSD(T)": 443.7}, {"member": "InH2Cl", "ωB97M-V": 414.4, "PBE0-D3(BJ)": 407.1, "r²SCAN-D4": 408.7, "ωB97M(2)": 411.6, "CCSD(T)": 406.1}, {"member": "NH2Cl", "ωB97M-V": 258.9, "PBE0-D3(BJ)": 254.2, "r²SCAN-D4": 243.4, "ωB97M(2)": 255.5, "CCSD(T)": 246.8}, {"member": "PH2Cl", "note": "It's within the check.", "ωB97M-V": 333.0, "PBE0-D3(BJ)": 325.6, "r²SCAN-D4": 320.0, "ωB97M(2)": 326.3, "CCSD(T)": 316.4}, {"member": "AsH2Cl", "note": "It's within the check.", "ωB97M-V": 307.2, "PBE0-D3(BJ)": 309.2, "r²SCAN-D4": 305.9, "ωB97M(2)": 307.2, "CCSD(T)": 297.2}, {"member": "SbH2Cl", "note": "It's within the check.", "ωB97M-V": 316.2, "PBE0-D3(BJ)": 317.3, "r²SCAN-D4": 315.7, "ωB97M(2)": 315.3, "CCSD(T)": 307.1}, {"member": "BiH2Cl", "ωB97M-V": 296.5, "PBE0-D3(BJ)": 299.4, "r²SCAN-D4": 299.2, "ωB97M(2)": 294.6, "CCSD(T)": 288.4}], "agreement": {"margin": 4.0, "all methods": {"on_each_member's_sign": {"agree": 8, "disagree": 0}, "on_each_pair's_order": {"agree": 28, "disagree": 0}}, "PBE0-D3(BJ) against ωB97M-V": {"on_each_member's_sign": {"agree": 8, "disagree": 0}, "on_each_pair's_order": {"agree": 28, "disagree": 0}, "mean_difference": -4.76, "mean_absolute_difference_as_percent_of_the_mean_size": 1.7, "mean_absolute_difference_in_changes_between_members_as_percent_of_their_mean_size": 8.3}, "r²SCAN-D4 against ωB97M-V": {"on_each_member's_sign": {"agree": 8, "disagree": 0}, "on_each_pair's_order": {"agree": 28, "disagree": 0}, "mean_difference": -6.35, "mean_absolute_difference_as_percent_of_the_mean_size": 2.0, "mean_absolute_difference_in_changes_between_members_as_percent_of_their_mean_size": 8.6}, "ωB97M(2) against ωB97M-V": {"on_each_member's_sign": {"agree": 8, "disagree": 0}, "on_each_pair's_order": {"agree": 28, "disagree": 0}, "mean_difference": -2.72, "mean_absolute_difference_as_percent_of_the_mean_size": 0.9, "mean_absolute_difference_in_changes_between_members_as_percent_of_their_mean_size": 3.7}, "CCSD(T) against ωB97M-V": {"on_each_member's_sign": {"agree": 8, "disagree": 0}, "on_each_pair's_order": {"agree": 28, "disagree": 0}, "mean_difference": -9.71, "mean_absolute_difference_as_percent_of_the_mean_size": 2.7, "mean_absolute_difference_in_changes_between_members_as_percent_of_their_mean_size": 5.0}}}, {"quantity": "the length of the bond that breaks, in Å", "methods_and_checks": ["Relaxed in PBE0-D3(BJ), in the DFT code. On 33 measured gas-phase bond lengths, PBE0-D3(BJ) is off by a mean of 0.009 Å (0.5%), and passes the marks that were set beforehand."], "members": [{"member": "AlH2Cl", "PBE0-D3(BJ)": 2.097}, {"member": "GaH2Cl", "PBE0-D3(BJ)": 2.142}, {"member": "InH2Cl", "PBE0-D3(BJ)": 2.345}, {"member": "NH2Cl", "PBE0-D3(BJ)": 1.734}, {"member": "PH2Cl", "PBE0-D3(BJ)": 2.064}, {"member": "AsH2Cl", "PBE0-D3(BJ)": 2.188}, {"member": "SbH2Cl", "PBE0-D3(BJ)": 2.357}, {"member": "BiH2Cl", "PBE0-D3(BJ)": 2.449}]}]}